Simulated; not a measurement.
{"formula": "CaCr2Se4", "space_group": "P2/m", "property": "dielectric response", "method": {"name": "r²SCAN finite displacements for the vibrations and the Born charges, by forces and Berry phases, and HSE06 perturbation theory for the electronic permittivity, at 0 K, in its magnetic order", "program": "dft", "known_error": "In our tests of this method on magnetic insulators in which HSE06 gave a value, most of them with a U, the electronic permittivity was typically 5% from the measured one (12 crystals, whose mean errors reached 10%), and the static one typically 7% (15, many measured at room temperature, whose mean errors reached 21%)."}, "notes": ["Perturbation theory here doesn't take r²SCAN with spin, so the electronic permittivity is HSE06's, on the same structure.", "The indices and the reflectance, at normal incidence, hold well below the gap and above the vibrations, and the polarisability is by Clausius and Mossotti's relation. A single permittivity is a mean over directions, and the single index and the reflectance follow from the mean electronic permittivity. The principal indices are listed lowest first, and the birefringence is their spread.", "Tensors have x along a and y in the plane of a and b, and a Born tensor is that of the atom at its site's listed position, with a row for each direction of the field. An element's sites are numbered in the structure's order.", "The listed frequencies are harmonic, at Γ and transverse, with each degenerate set given once. Stability away from Γ wasn't calculated.", "The remaining notes are on the crystal's structure and ground state.", "r²SCAN can choose the wrong magnetic order, or give one to a crystal that really has none."], "caution": "Some of these results are doubtful; see the notes after them.", "structure": {"cell": {"a": 6.394, "b": 3.782, "c": 6.95, "beta": 107.52}, "sites": [["Ca", "1a", 0, 0, 0], ["Cr", "1f", 0, 0.5, 0.5], ["Cr", "1g", 0.5, 0, 0.5], ["Se", "2m", 0.2363, 0, 0.7071], ["Se", "2n", 0.2689, 0.5, 0.2911]], "relaxed_in": "r²SCAN", "starting_structure": "a calculated one, made by putting other elements into a structure from the Materials Project or the Crystallography Open Database and relaxing it with the learned potential PET-OMat"}, "values": {"static_permittivity": 12.9, "electronic_permittivity": 7.98, "ionic_permittivity": 4.97, "refractive_index": 2.83, "principal_refractive_indices": [2.428, 2.992, 3.018], "birefringence": 0.59, "reflectance_below_the_gap": 0.228, "electronic_polarisability_Å3_per_formula_unit": 26.8, "static_permittivity_tensor": [[13.5, 0, 0], [0, 14.1, 0], [0, 0, 11.3]], "electronic_permittivity_tensor": [[8.95, 0, -0.02], [0, 9.11, 0], [-0.02, 0, 5.89]], "born_charges_e": [{"site": "Ca", "mean": 2.96, "tensor": [[2.29, 0, -0.07], [0, 2.27, 0], [-0.14, 0, 4.32]]}, {"site": "Cr1", "mean": 1.81, "tensor": [[2.04, 0, 0.03], [0, 2.79, 0], [-0.08, 0, 0.59]]}, {"site": "Cr2", "mean": 2.68, "tensor": [[3.73, 0, -0.09], [0, 3.3, 0], [0.03, 0, 1.0]]}, {"site": "Se1", "mean": -1.81, "tensor": [[-2.34, 0, 0.72], [0, -1.83, 0], [0.57, 0, -1.25]]}, {"site": "Se2", "mean": -1.91, "tensor": [[-1.69, 0, -0.65], [0, -2.35, 0], [-0.47, 0, -1.7]]}], "infrared_active_frequencies_cm-1": [89, 95, 122, 161, 179, 200, 225, 234, 236, 245, 278, 280], "permittivity_that_each_adds": [0.26, 0.32, 0.42, 0.15, 0.32, 1.06, 0.01, 0.18, 1.18, 0.98, 0.08, 0.01], "other_optical_frequencies_cm-1": [133, 134, 161, 167, 170, 205], "highest_polar_longitudinal_frequency_cm-1": 297}, "ground_state": {"method": "r²SCAN", "program": "dft", "energy_above_hull_meV_per_atom": 32, "magnetic_order": "ferromagnetic", "kind_of_order_is_decided_in_this_method": false}, "notes_on_the_results": {"notes": ["Of the 4.97 that the ions add to the mean permittivity, 1.18 comes from the vibration at 236 cm⁻¹ (kinetic energy 67% Cr and 30% Se), 1.06 from that at 200 cm⁻¹ (65% Ca, 20% Cr and 15% Se) and 0.98 from that at 245 cm⁻¹ (64% Cr and 31% Se). The lowest vibration that adds 0.1 or more is at 89 cm⁻¹ (66% Se, 18% Cr and 17% Ca), and adds 0.26. The polar vibrations' mean frequency, weighted by what each adds and taken over inverse squares, is 166 cm⁻¹.", "The lowest optical vibration's kinetic energy is 66% Se, 18% Cr and 17% Ca, and the highest one's 89% Cr.", "Where the gap without exact exchange is narrow or closed, as it is here, HSE06's electronic permittivity can be far off.", "The structure's symmetry forbids piezoelectricity.", "For comparison, the crystal was relaxed again and calculated wholly in PBEsol, with a U of 2.8 eV on Cr. Its volume there is 1.7% smaller. Its gap on the k-mesh is then 0.21 eV. That gives a mean electronic permittivity of 11.25 and a static one of 16.1, with the lowest vibration at 79 cm⁻¹. That relaxation, and any run in PBEsol with phonons or Berry phases, count in this record's times, but not in its values.", "The remaining notes are on the crystal's structure and ground state.", "The magnetic order is undecided, since the lowest states are too close to rank with confidence.", "The gap depends on the order: in r²SCAN and on the same k-points, another state, with opposed spins and no net moment, has a gap that is 0.22 eV wider.", "Without a U, the gap in r²SCAN of a compound with moments on an open d shell can be several times too narrow."]}, "run_times": {"this_property": ["r²SCAN finite-difference Γ-point phonons with their ground state (7 atoms, 140 k-points, spin-polarised): 3.4 min on 16 vCPUs (Intel Xeon).", "r²SCAN single point with Berry-phase polarisation, 15 runs (7 atoms, 360 k-points, spin-polarised): 15 to 68 s each on 16 vCPUs, summing to 8.4 min.", "HSE06 single point (7 atoms, 54 k-points, spin-polarised): 17 s on 16 vCPUs (AMD EPYC).", "HSE06 DFPT permittivity and Born charges with their ground state (7 atoms, 54 k-points, further k-points of its own for the field's response, spin-polarised): 17 min on 32 vCPUs (Intel Xeon).", "PBEsol+U single point, 14 runs (7 atoms, spin-polarised): from 5 s (32 k-points, light settings) to 27 s (256 k-points) on 4 vCPUs (AMD EPYC), summing to 2.5 min.", "PBEsol+U search for the lowest filling of the orbitals, 2 runs (7 atoms, 16 k-points, spin-polarised, light settings): 6 to 10 s each on 4 vCPUs (AMD EPYC).", "PBEsol+U relaxation (7 atoms, 120 k-points, spin-polarised, 5 steps): 10 s on 16 vCPUs (AMD EPYC).", "PBEsol+U single point with band energies (7 atoms, 240 k-points, bands at 236 k-points, spin-polarised): 21 s on 16 vCPUs (AMD EPYC).", "PBEsol+U single point with band energies, 2 runs (7 atoms, 240 k-points, spin-polarised): 22 s (bands at 15 k-points) and 27 s (bands at 44 k-points) on 4 vCPUs (AMD EPYC).", "PBEsol+U DFPT Γ-point phonons, permittivity and Born charges with their ground state (7 atoms, 240 k-points, 484-point k-mesh for the density and further k-points of its own for the field's response, spin-polarised): 2.8 min on 16 vCPUs (AMD EPYC).", "Together these used 13 vCPU-hours."]}}